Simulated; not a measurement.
{"formula": "RaHf(AsO4)2", "space_group": "C2/m", "property": "band gap", "method": {"name": "HSE06, without phonons or spin–orbit coupling, but for the values that name the coupling", "program": "dft"}, "notes": ["The change that spin–orbit coupling makes to the gap is from HSE06 made self-consistent with it.", "Coordinates of k are in the reciprocal axes of the conventional cell.", "The remaining notes are on the crystal's structure and ground state.", "Nearly all the compounds of Ra from which the hull is built are copies of like elements' compounds, so a missing competing phase is likelier than usual."], "structure": {"cell": {"a": 8.72, "b": 5.567, "c": 8.158, "beta": 93.85}, "sites": [["Ra", "2a", 0, 0, 0], ["Hf", "2c", 0, 0, 0.5], ["As", "4i", 0.368, 0, 0.7114], ["O", "4i", 0.2295, 0, 0.5588], ["O", "4i", 0.3117, 0, 0.9018], ["O", "8j", 0.0216, 0.2528, 0.3141]], "relaxed_in": "r²SCAN", "starting_structure": "a guess, made by putting other elements into another crystal's structure, with its cell estimated from like compounds, by learned potentials and a fit to DFT's volumes"}, "values": {"band_gap_eV": 6.03, "gap_type": "indirect", "valence_top_at": "zone-boundary point k = (1, 0, 0)", "conduction_bottom_at": "Γ", "least_direct_gap_eV": 6.07, "least_direct_gap_at": "Γ", "band_gap_with_spin_orbit_eV": 6.04, "least_direct_gap_with_spin_orbit_eV": 6.07}, "ground_state": {"method": "r²SCAN", "program": "dft", "energy_above_hull_meV_per_atom": 0, "band_gap_eV": 4.85, "band_gap_with_spin_orbit_eV": 4.85, "magnetic_order": "none"}, "notes_on_the_results": {"on_the_method": {"known_error": "In our tests on 19 crystals other than halides to which it gave over 6 eV, HSE06 missed the measured gap, mostly an edge of absorption, by 0.65 eV on average, and was usually too narrow."}}, "run_times": {"this_property": ["HSE06 single point with band energies, 2 runs (12 atoms): 13 s (30 k-points, bands at 6 k-points) and 18 s (18 k-points, bands at 1 k-point) on 16 vCPUs (Intel Xeon).", "HSE06+SOC single point with band energies (12 atoms, 18 k-points, bands at 1 k-point): 2.1 min on 32 vCPUs (Intel Xeon).", "Together these used 77 vCPU-minutes."]}}